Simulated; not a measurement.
{"what": "Modifying a surface, as before an etch: added HCl, on amorphous Si₂N₂O with 1.7 NH₂, 3.4 OH and 3.4 NH per nm²", "coverage": "8 HCl molecules in the cell, which is 6.8 per nm²", "series": "The coverage changes, through 1, 2, 4, 6 and 8 in the cell.", "method": "Plane-wave PAW DFT in our DFT code, with a smooth cutoff centred on 570 eV, a Γ-centred 2×2 mesh, a dipole correction, and Gaussian smearing of 0.02 eV, extrapolated to zero. Slabs and gases were relaxed in r²SCAN+rVV10. RPBE, rev-vdW-DF2 and HSE06 are single points on the r²SCAN+rVV10 structures and lattice, and of those only rev-vdW-DF2 has dispersion. The cell keeps the untreated lattice, so a modified layer can be strained. Energies have no zero-point, thermal or spin–orbit terms, and none is a barrier. Each slab's energy had a search for lower electronic states, spin-polarised ones included (a lighter one in HSE06). Each gas is the lowest of a few shapes, in each functional's own lowest spin, which needn't be the measured ground state.", "starting_surface": "H₂₄N₃₈O₁₈Si₃₅, over 117.8 Å². The slab was cut from a glass that learned NEP potentials quenched from the melt, and that r²SCAN+rVV10 relaxed to zero stress. Its lower part is held, and the cut bonds there are capped with H. The learned PET-MAD-S 1.6 annealed both the glass and the slab's top, and r²SCAN+rVV10 then chose among several forms. This is one patch of 1.2 nm² of one glass, whose sites differ from each other and from other patches'. Its top has tetrahedra that share an edge, which may be unusually reactive.", "search": "Basin hopping with short anneals, on the learned potentials PET-MAD-XS and PET-MAD-S (1.6), which have no spin, tried 12,114 structures, with the added atoms on the surface, in its bonds and beneath it. From the lowest, 400 more were tried on another learned potential. The lowest structures at a neighbouring coverage (after a further search) and with other added elements were also tried here, first on a learned potential. The surface's own atoms could move, but none was added or lost. A structure didn't count if a molecule had come off (but for a hydride that hydrogen bonds hold), if two like added atoms had bonded, if one lay among the held atoms, or if it stood over 6 Å above the starting top. DFT calculated 20 of them and relaxed 16, with PET-MAD-S choosing the optimiser's steps. The lowest in this cell needn't be the real surface's form, nor one that it can reach.", "known_errors": "This surface's values haven't been checked against measurements. On elemental metals, r²SCAN+rVV10 overbound 14 measured adatoms by a mean 12% of their bonds (0.41 eV), and RPBE erred by 5%. Against nine measured enthalpies of reactions among main-group gases, the bare electronic energies were off by a mean 2% (0.16 eV) in r²SCAN+rVV10, 8% in RPBE, 5% in rev-vdW-DF2 and 2% in HSE06. Against four of tungsten's fluorides, which also lack spin–orbit coupling, r²SCAN+rVV10 overbound by a mean 7% (0.9 eV). Removal energies haven't been checked against measurements, and aren't etch rates. They can jump by several eV between coverages, with how well the hole heals. Of about 1,600 whose remaining atoms another calculation also reached, a fifth were over 10% lower with the rest in its lowest known form. RPBE's removal energies can be far below the others'. In one test each on Si, TiN and HfO₂, relaxing the slabs in RPBE at its own volume raised them by 1, 5 and 19% (up to 0.65 eV), which closed under a fifth of that difference. A second search, twice as hard and from another seed, ended over 0.05 eV a cell above or below the first in 3 of 78 plain overlayers, and in 33 of 76 rebuilt layers. Those 33 differed by a median 3% of the mean reaction energy (0.04 eV), and four by over 10%. On the same structures and one k-point, VASP differed from our DFT code by a mean 0.7% in both 173 reaction energies (0.01 eV) and 100 removal energies (0.03 eV). Lower structures can still have been missed. A rebuilt layer's shift of levels depends on the structure that its search ended in, which all the methods share. In 76 such layers a second search moved it by a mean 22% (0.24 eV) in r²SCAN+rVV10, and by up to 2 eV, with a change of sign. It moved 78 plain overlayers' shifts by a mean 4%, and seven of those by 0.05 to 0.5 eV.", "lowest_structure_in_r²SCAN+rVV10": "Back bonds broken in the cell: 3 (2 of them to the starting surface's bridging OH, NHₓ or F). Added atoms that lie beneath a neighbour, other than H on N, O or a halogen: 0. Still whole: 0 of the 8 HCl. Formed, and still on the surface: 3 NH₄⁺.", "reaction_energies_eV (negative is downhill)": [{"reaction": "HCl(g) → HCl(surface, split or whole)", "mean_from_the_starting_surface": {"r²SCAN+rVV10": -1.13, "RPBE": -0.65, "rev-vdW-DF2": -1.06, "HSE06": -0.89}, "methods_on_its_sign": "they agree"}], "taking_off_an_atom": {"about": "The energy to take one atom of the surface into the gas, alone or with ligands from within 5 Å. PET-MAD-S ranked up to 12 unlike atoms that have enough within that reach, mostly with only their own and the nearest others, and DFT relaxed what the easiest of those left behind. That had no further search, so each value is an upper bound on its reaction's energy in this cell. A lone atom was taken from a modified site. Bonds and moves are net changes, since a like atom can drop into the hole. Only these products were tried.", "from_this_surface": [{"leaves_as": "SiCl₄(g)", "its_unpaired_electrons_in_r²SCAN+rVV10": 0, "energy_eV": {"r²SCAN+rVV10": 5.14, "RPBE": 3.18, "rev-vdW-DF2": 4.76, "HSE06": 4.14}, "methods_on_the_sign": "they agree", "bonds_cut": {"Si–N": 1, "Si–O": 1, "Si–Cl": 1}, "its_ligands": "It had 2 of its 4 ligands, and took 2 from other atoms.", "atoms_tried": 4, "largest_move_of_the_rest_Å": 2.51}, {"leaves_as": "NH₃(g)", "its_unpaired_electrons_in_r²SCAN+rVV10": 0, "energy_eV": {"r²SCAN+rVV10": 1.65, "RPBE": 1.16, "rev-vdW-DF2": 1.6, "HSE06": 1.47}, "methods_on_the_sign": "they agree", "bonds_cut": {"N–H": 1}, "net_bonds_gained_by_the_rest": {"Cl–H": 1}, "its_ligands": "It had 3 of its 3 ligands already.", "atoms_tried": 5, "largest_move_of_the_rest_Å": 2.66}, {"leaves_as": "H₂O(g)", "its_unpaired_electrons_in_r²SCAN+rVV10": 0, "energy_eV": {"r²SCAN+rVV10": 1.63, "RPBE": 1.4, "rev-vdW-DF2": 1.51, "HSE06": 1.55}, "methods_on_the_sign": "they agree", "bonds_cut": {"Si–O": 1, "O–H": 1}, "net_bonds_gained_by_the_rest": {"Si–Cl": 1, "Si–O": 1}, "its_ligands": "It had 1 of its 2 ligands, and took 1 from other atoms.", "atoms_tried": 5, "largest_move_of_the_rest_Å": 2.56}]}, "the_modified_layer": {"about": "All in r²SCAN+rVV10, as means over each group. For the surface's own atoms, two numbers are the values before and after the modification. Bonds are judged by distance. A back bond joins two of the starting surface's atoms, other than H and terminal groups, and counts as broken once it's 25% longer or another atom has gone into it. ICOHP (more negative for a stronger covalent bond, and not a bond energy) and the bond order ICOBI come from our DFT code's own, still provisional projection, and compare only between bonds of the same elements. Bader's charges are left out where their basins are in doubt. Löwdin's depend on the projection, and show only trends.", "added_atoms": [{"atoms": "5 Cl, bonded to 1 Si", "height_over_those_Å": 1.57, "Bader_charge_e": -0.78, "Löwdin_charge_e": -0.22, "Cl–Si": {"length_Å": 2.037, "ICOHP_eV": -7.88, "ICOBI": 0.88}}, {"atoms": "3 Cl, held by hydrogen bonds alone", "Bader_charge_e": -0.77, "Löwdin_charge_e": -0.63}, {"atoms": "8 H, bonded to 1 N", "height_over_those_Å": 0.29, "Bader_charge_e": 0.48, "Löwdin_charge_e": 0.35, "H–N": {"length_Å": 1.036, "range_Å": [1.02, 1.07], "ICOHP_eV": -8.38, "ICOBI": 0.78}}], "lowest_and_highest_added_atom_over_the_starting_top_Å": [-4.52, 1.9], "mean_distance_to_the_nearest_like_added_atom_Å": {"Cl": 3.42, "H": 2.36}, "the_surface's_atoms": [{"atoms": "1 N, bonded to 1 H of the added atoms", "rise_Å": -0.3, "Bader_charge_e": [-2.38, -2.0], "change_of_Löwdin_charge_e": 0.07, "back_bonds_an_atom": {"before": 3.0, "kept": 2.0, "broken": 1.0}, "kept_back_bonds": {"to": "Si", "length_Å": [1.761, 1.732], "ICOHP_eV": [-7.95, -8.38], "ICOBI": [0.792, 0.814]}}, {"atoms": "2 lifted N, bonded to 2 H of the added atoms", "rise_Å": 1.95, "Bader_charge_e": [-1.59, -1.12], "change_of_Löwdin_charge_e": 0.37}, {"atoms": "1 lifted N, bonded to 3 H of the added atoms", "rise_Å": 2.89, "Bader_charge_e": [-2.0, -1.13], "change_of_Löwdin_charge_e": 0.42, "back_bonds_an_atom": {"before": 2.0, "kept": 0.0, "broken": 2.0}}, {"atoms": "3 Si, bonded to 1 Cl of the added atoms", "rise_Å": 0.0, "Bader_charge_e": [3.27, 3.23], "change_of_Löwdin_charge_e": -0.1, "back_bonds_an_atom": {"before": 3.3, "kept": 2.7, "broken": 0.7}, "kept_back_bonds": {"to": "N, O", "length_Å": [1.685, 1.678], "ICOHP_eV": [-8.31, -8.21], "ICOBI": [0.753, 0.759]}}, {"atoms": "1 Si, bonded to 2 Cl of the added atoms", "rise_Å": 0.6, "Bader_charge_e": [3.25, 3.17], "change_of_Löwdin_charge_e": -0.22, "back_bonds_an_atom": {"before": 3.0, "kept": 2.0, "broken": 1.0}, "kept_back_bonds": {"to": "N, O", "length_Å": [1.7, 1.681], "ICOHP_eV": [-8.08, -8.24], "ICOBI": [0.747, 0.791]}}], "broken_back_bonds_in_the_cell": 3, "held_by_hydrogen_bonds_alone": {"NH₄⁺": 3, "Cl⁻": 3}}, "levels_eV": {"about": "The edges are the highest filled and lowest empty levels on the mesh, from the vacuum over the top face. The whole slab's are often states of its untreated back, so the upper half's take only levels with a third or more of their weight above about the starting slab's middle, and can jump by 1 eV or more as a level crosses that share. They are a thin slab's, which may be surface states, and aren't the bulk's ionisation energy or electron affinity.", "edges": {"r²SCAN+rVV10": {"before": {"whole_slab": [-5.57, -1.13], "upper_half": [-5.91, -1.12]}, "after": {"whole_slab": [-6.76, -2.52], "upper_half": [-6.76, -2.06]}}, "HSE06": {"before": {"whole_slab": [-6.23, -1.02], "upper_half": [-6.58, -1.02]}, "after": {"whole_slab": [-7.38, -2.35], "upper_half": [-7.38, -1.78]}}}, "rise_of_the_vacuum_level_over_the_held_atoms'_potential": {"r²SCAN+rVV10": 1.32, "RPBE": 1.28, "rev-vdW-DF2": 1.25, "HSE06": 1.33}}, "other_structures": {"others_that_r²SCAN+rVV10_relaxed_to_within_0.01_to_0.2_eV_a_cell": 6, "some_with_other_sites_or_bonds (which needn't be the next lowest)": [{"r²SCAN+rVV10_energy_above_this_one_eV_a_cell": 3.02, "added_atoms": "4 Cl bonded to 1 H; 4 H bonded to 1 Cl; 4 H bonded to 1 N; 3 Cl held by hydrogen bonds alone; 1 Cl bonded to 1 Si. Broken bonds of the surface's own: 0."}]}, "structure": {"about": "Relaxed in r²SCAN+rVV10, in Cartesian Å, and without its 39 deepest atoms.", "cell": [[10.922, 0.0, 0.0], [0.068, 10.791, 0.0], [0.0, 0.0, 31.0]], "added": ["H 2.69 3.16 15.62", "Cl 2.29 10.47 15.53", "H 2.70 1.52 15.13", "Cl 2.49 6.24 15.02", "H 0.49 9.22 15.00", "H 0.45 7.57 14.92", "H 4.03 9.38 14.87", "Cl 7.71 8.38 14.78", "H 5.59 8.59 14.72", "H 4.10 7.74 14.64", "Cl 6.18 2.06 13.38", "Cl 5.45 5.72 12.95", "Cl 0.25 1.86 12.85", "Cl 8.62 5.22 12.67", "Cl 2.72 0.07 12.21", "H 8.80 4.18 9.20"], "others": ["H 4.09 2.49 15.03", "N 3.07 2.50 14.95", "H 9.89 8.42 14.82", "N 10.90 8.42 14.59", "N 4.59 8.63 14.41", "H 2.84 2.85 14.00", "H 2.69 4.89 13.63", "H 0.09 8.46 13.56", "H 4.57 8.77 13.40", "O 2.69 4.24 12.85", "H 7.51 8.60 12.84", "H 2.31 6.93 12.76", "O 7.41 8.85 11.88", "O 8.76 1.00 11.80", "O 0.46 8.58 11.76", "N 2.33 6.70 11.76", "H 0.18 3.93 11.70", "Si 6.90 5.30 11.58", "Si 2.24 5.02 11.50", "Si 5.94 2.37 11.38", "H 0.16 9.42 11.36", "H 4.30 7.47 11.35", "H 8.04 0.61 11.28", "Si 10.19 1.26 11.16", "N 0.69 4.49 11.03", "O 6.63 3.80 10.97", "N 4.79 8.27 10.96", "N 4.33 2.36 10.90", "Si 1.39 7.69 10.75", "Si 6.48 8.24 10.73", "O 6.55 1.08 10.59", "Si 3.31 1.02 10.51", "N 6.88 6.52 10.37", "O 10.86 10.75 10.36", "O 3.21 4.76 10.17", "O 10.36 2.35 9.97", "N 2.34 8.69 9.70", "N 0.40 6.75 9.67", "Si 3.57 3.28 9.67", "N 2.26 2.13 9.64", "Si 4.01 8.97 9.62", "Si 10.88 5.08 9.62", "N 4.30 10.68 9.61", "N 9.15 5.10 9.45", "N 6.63 9.36 9.36", "Si 5.90 0.19 9.35", "Si 8.02 6.35 9.11", "N 8.82 7.88 9.02", "Si 0.74 2.41 8.90", "Si 10.51 10.65 8.71", "N 8.83 10.72 8.57", "Si 10.41 7.63 8.56", "Si 7.99 9.19 8.33", "O 4.43 3.19 8.30", "N 0.57 4.02 8.27", "N 0.14 9.13 8.17", "O 4.42 8.33 8.13", "Si 1.81 8.78 8.07", "N 6.28 1.10 7.91", "N 0.43 1.06 7.86", "O 4.77 5.84 7.49", "N 7.52 6.29 7.43", "N 2.10 7.25 7.35", "Si 5.53 2.56 7.30", "Si 7.80 0.53 7.26", "O 2.44 10.02 7.25", "O 10.34 6.69 7.23", "Si 3.83 7.15 7.19", "N 6.67 3.82 6.99", "Si 6.16 5.47 6.74", "N 7.71 9.65 6.62", "Si 1.46 0.44 6.60", "Si 0.16 4.26 6.59", "Si 9.00 6.09 6.55", "N 9.36 4.45 6.44", "N 8.50 1.68 6.30"]}, "run_times": ["r²SCAN+rVV10 relaxation of the starting surface in our DFT code, with other functionals' single points (115 atoms): 986 s on 16 vCPUs (Intel Xeon).", "r²SCAN+rVV10 relaxations of a gas in our DFT code, with other functionals' single points, 4 runs (2 to 5 atoms): 56 to 800 s each on 8 vCPUs (AMD EPYC).", "r²SCAN+rVV10 relaxations with the treatment undone, in our DFT code (115 atoms): 720 s on 16 vCPUs (Intel Xeon 6975P-C).", "HSE06 single points in our DFT code, from r²SCAN+rVV10's states, 2 runs (115 to 131 atoms): 30 to 85 s each on one H100.", "basin hopping on the learned potentials PET-MAD-XS and PET-MAD-S (1.6), 4 runs (131 atoms): 4,936 to 6,620 s each on 16 vCPUs (AMD EPYC).", "random changes to structures, with no calculation, 2 runs: 8 to 10 s each on 4 vCPUs (AMD EPYC, Intel Xeon).", "relaxations with a learned potential, and not DFT, 6 runs (131 atoms): 2 to 46 s each on one shared H100.", "r²SCAN+rVV10 relaxations of a coverage's candidates in our DFT code, with other functionals' single points (131 atoms): 2,860 s on 16 vCPUs (Intel Xeon).", "r²SCAN+rVV10 relaxations of the surfaces that products leave behind, in our DFT code, with other functionals' single points (126 atoms): 1,394 s on 16 vCPUs (AMD EPYC)."]}